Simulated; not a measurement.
{"formula": "TlPbSbBr6", "space_group": "P-31c", "property": "phonon spectrum", "method": {"name": "harmonic phonons by finite displacements in r²SCAN+rVV10", "program": "Our DFT code for the forces and phonopy 4.13 for the interpolation, with our own scripts for the force constants and sums", "known_error": "In our tests of r²SCAN, 11 of 136 crystals with a measured structure had an imaginary mode, and in 7 crystals whose lowest mode was at 20i to 73i cm⁻¹, VASP's lay within 9 cm⁻¹ of it."}, "notes": ["The force constants are from frozen waves at 4 distinct wavevectors, on a superlattice that is at least 15 Å across.", "The LO–TO splitting is from Born charges and ε∞ found by perturbation theory in our DFT code with r²SCAN.", "The zone's boundary is listed only where a wave doubles the cell.", "The dispersion's lines are in the reciprocal axes of the conventional cell, and run from Γ up to the wave that doubles the primitive cell. A point with * is interpolated, which is least sure for the lowest branches, and can make a real mode imaginary. At ζ = 0 the longitudinal modes have their shift for that direction.", "A negative frequency is an imaginary one.", "The vibrations are calculated without spin–orbit coupling, which can shift them with such heavy atoms.", "The remaining notes are on the crystal's structure and ground state.", "Without spin–orbit coupling, the gap in r²SCAN+rVV10 of a halide of Tl or Pb is typically about 10% too narrow.", "With spin–orbit coupling a gap in r²SCAN+rVV10 is usually too narrow, so it needn't be nearer the real one than the gap without."], "caution": "Some of these results are doubtful; see the notes after them.", "structure": {"cell": {"a": 7.51, "c": 13.662}, "sites": [["Tl", "2b", 0, 0, 0], ["Pb", "2c", "1/3", "2/3", 0.25], ["Sb", "2d", "2/3", "1/3", 0.25], ["Br", "12i", 0.0215, 0.3763, 0.6274]], "relaxed_in": "r²SCAN+rVV10", "starting_structure": "a calculated one from the Alexandria database"}, "values": {"has_imaginary_modes": true, "most_imaginary_frequency_cm-1": -20, "most_imaginary_at": "Γ", "highest_frequency_cm-1": 184, "optical_frequencies_at_gamma_cm-1": [-20, 22, 22, 25, 25, 26, 30, 32, 36, 36, 37, 40, 40, 41, 41, 51, 51, 51, 54, 55, 55, 55, 57, 62, 63, 63, 63, 65, 65, 92, 92, 93, 93, 102, 102, 102, 102, 125, 125, 126, 126, 129, 129, 131, 131, 140, 140, 147, 152, 153, 184], "frequencies_at_zone_boundary_cm-1": {"M": [-14, -9, -9, 18, 21, 22, 26, 26, 26, 28, 30, 32, 34, 37, 42, 42, 45, 46, 46, 51, 52, 52, 53, 55, 56, 57, 59, 60, 61, 62, 79, 79, 82, 82, 95, 96, 104, 105, 110, 112, 122, 125, 126, 127, 131, 134, 144, 145, 146, 148, 152, 153, 154, 171], "A": [-4, -4, 14, 14, 14, 14, 21, 21, 30, 30, 30, 30, 37, 37, 42, 42, 42, 42, 52, 52, 52, 52, 53, 53, 56, 56, 64, 64, 64, 64, 69, 69, 93, 93, 93, 93, 102, 102, 102, 102, 126, 126, 126, 126, 126, 126, 137, 137, 137, 137, 152, 152, 184, 184], "L": [6, 6, 12, 12, 14, 14, 24, 24, 28, 28, 33, 33, 37, 37, 42, 42, 47, 47, 48, 48, 51, 51, 55, 55, 56, 56, 60, 60, 61, 61, 80, 80, 81, 81, 96, 96, 105, 105, 111, 111, 123, 123, 128, 128, 131, 131, 142, 142, 146, 146, 153, 153, 164, 164]}, "dispersion_cm-1": {"(ζ, 0, 0)": {"ζ = 0": [-20, 0, 0, 0, 21, 22, 25, 25, 26, 30, 32, 36, 36, 37, 40, 40, 41, 44, 51, 51, 52, 54, 55, 55, 55, 57, 62, 63, 63, 65, 65, 75, 92, 93, 93, 101, 102, 102, 102, 110, 125, 126, 126, 126, 129, 131, 131, 140, 140, 147, 152, 153, 176, 184], "ζ = 1/4*": [-17, -6, 11, 17, 20, 22, 23, 25, 29, 29, 33, 34, 35, 39, 40, 42, 42, 43, 44, 47, 49, 52, 52, 55, 56, 56, 60, 63, 64, 67, 70, 74, 89, 90, 94, 99, 103, 104, 107, 109, 122, 123, 126, 127, 128, 134, 138, 141, 147, 149, 152, 154, 169, 174], "ζ = 1/2": [-14, -9, -9, 18, 21, 22, 26, 26, 26, 28, 30, 32, 34, 37, 42, 42, 45, 46, 46, 51, 52, 52, 53, 55, 56, 57, 59, 60, 61, 62, 79, 79, 82, 82, 95, 96, 104, 105, 110, 112, 122, 125, 126, 127, 131, 134, 144, 145, 146, 148, 152, 153, 154, 171]}, "(ζ, ζ, 0)": {"ζ = 0": [-20, 0, 0, 0, 21, 22, 25, 25, 26, 30, 32, 36, 36, 37, 40, 40, 41, 44, 51, 51, 52, 54, 55, 55, 55, 57, 62, 63, 63, 65, 65, 75, 92, 93, 93, 101, 102, 102, 102, 110, 125, 126, 126, 126, 129, 131, 131, 140, 140, 147, 152, 153, 176, 184], "ζ = 1/3*": [5, 5, 11, 14, 21, 21, 24, 24, 27, 27, 28, 29, 31, 43, 43, 46, 47, 47, 49, 49, 49, 54, 55, 55, 60, 60, 61, 62, 62, 62, 82, 82, 85, 85, 85, 85, 103, 103, 112, 112, 121, 124, 124, 129, 129, 134, 143, 143, 150, 151, 151, 155, 155, 166], "ζ = 1/2": [-14, -9, -9, 18, 21, 22, 26, 26, 26, 28, 30, 32, 34, 37, 42, 42, 45, 46, 46, 51, 52, 52, 53, 55, 56, 57, 59, 60, 61, 62, 79, 79, 82, 82, 95, 96, 104, 105, 110, 112, 122, 125, 126, 127, 131, 134, 144, 145, 146, 148, 152, 153, 154, 171]}, "(0, 0, ζ)": {"ζ = 0": [-20, 0, 0, 0, 21, 21, 25, 25, 26, 30, 32, 36, 36, 39, 40, 40, 41, 41, 51, 51, 54, 55, 55, 55, 56, 57, 62, 63, 63, 65, 65, 72, 92, 92, 93, 93, 102, 102, 102, 102, 125, 125, 126, 126, 129, 129, 131, 131, 140, 140, 152, 153, 184, 184], "ζ = 1/4*": [-17, 7, 7, 11, 19, 19, 19, 26, 26, 28, 35, 35, 35, 39, 39, 39, 43, 43, 51, 51, 53, 54, 54, 54, 55, 56, 63, 63, 65, 65, 65, 72, 92, 92, 93, 93, 102, 102, 102, 102, 125, 125, 126, 126, 128, 128, 133, 133, 139, 139, 152, 153, 184, 184], "ζ = 1/2": [-4, -4, 14, 14, 14, 14, 21, 21, 30, 30, 30, 30, 37, 37, 42, 42, 42, 42, 52, 52, 52, 52, 53, 53, 56, 56, 64, 64, 64, 64, 69, 69, 93, 93, 93, 93, 102, 102, 102, 102, 126, 126, 126, 126, 126, 126, 137, 137, 137, 137, 152, 152, 184, 184]}}, "density_of_states": {"bin_width_cm-1": 10, "percent_of_modes": [2, 5, 9, 8, 11, 12, 7, 3, 4, 4, 5, 2, 9, 4, 6, 5, 2, 1, 0], "percent_imaginary": 2.5}, "mean_frequency_cm-1": null, "zero_point_energy_meV_per_atom": null, "vibrational_entropy_J_per_K_mol_atoms": null, "isochoric_heat_capacity_J_per_K_mol_atoms": null}, "ground_state": {"method": "r²SCAN+rVV10", "program": "our DFT code", "energy_above_hull_meV_per_atom": 52, "magnetic_order": "none"}, "notes_on_the_results": {"notes": ["There are imaginary modes at 3 of the 4 wavevectors that were calculated. The lowest calculated mode is 20i cm⁻¹ at Γ. It has 75% of its kinetic energy on Br and 19% on Tl. Br moves furthest. So the crystal would probably distort at 0 K, unless zero-point motion prevents it. Heat can make such a structure stable, which harmonic phonons can't show.", "The optical frequencies at Γ are without the shift of the longitudinal modes, which takes none above the highest.", "The sums over the modes don't count as values, since they need every mode to be real. With every imaginary mode, which is 2.5% of all, taken as a real one of the same size, the sums over the zone give a mean frequency of 76 cm⁻¹, a zero-point energy of 14.1 meV per atom, and at 298 K an entropy of 56.7 and a heat capacity of 24.6 J/(K·mol of atoms). The lowest gap in the spectrum runs from 113 to 121 cm⁻¹."]}, "run_times": {"this_property": ["Our DFT code, r²SCAN+rVV10 single point, 48 runs: from 11 s (18 atoms, 4×4×4 k-mesh) to 3.2 min (36 atoms, 32 k-points) on 16 vCPUs, summing to 66 min.", "Our DFT code, r²SCAN DFPT permittivity and Born charges with their ground state (18 atoms, 32 k-points, further k-points of its own for the field's response): 48 s on 16 vCPUs (Intel Xeon).", "phonopy, phonon spectrum and thermal properties from given force constants (18 atoms): 4 s on 4 vCPUs (AMD EPYC).", "phonopy, phonon density of states from given force constants (18 atoms): 2 s on 4 vCPUs (AMD EPYC).", "phonopy, phonon dispersion from given force constants (18 atoms): 2 s on 4 vCPUs (AMD EPYC).", "Together these used 18 vCPU-hours."]}}